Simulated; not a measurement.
{"property": "hyperfine couplings of a paramagnetic defect, as ESR and ENDOR would see them", "host": "bulk hexagonal BN", "formula": "BN", "defect": "C on a site of B next to C on a site of B", "symbol": "C_B–C_B", "charge": 1, "spin_S": "1/2", "method": "Every coupling is calculated by DFT, and not measured, in the plane-wave PAW program VASP 6.6.1 (a patched build), with the tensors as in Szász, Hornos, Marsman and Gali (Phys. Rev. B 88, 075202). Each is under its method's name: the screened hybrid HSE06; DD-PBE0, an unscreened hybrid with a share of 1/ε∞ = 0.262 of exact exchange (with ε∞ from r²SCAN in our DFT code); the meta-GGA r²SCAN; or the GGA PBEsol. With less exact exchange a trapped carrier tends to spread further. The cell has 168 sites, on the measured lattice (Wyckoff, Crystal Structures, volume 1, 1963), with the Γ point alone, a cutoff of 400 eV and the PAW files B, C and N. The starting structure and the spin came from an earlier search over sites, shapes and spins, in r²SCAN and HSE06 in our DFT code. HSE06 relaxed it at that spin, aiming at forces under 0.05 eV/Å. Each method was then made self-consistent at that one structure and spin, from HSE06's orbitals. The contact term includes VASP's perturbative term for the core's polarisation at B, C and N, which VASP finds with a GGA's potential in every method. The calculation is scalar-relativistic, with no spin–orbit coupling, and so has no g shift and no orbital term. It has no vibrations either. Nuclear spins, moments and abundances are from EasySpin's table, after Stone (IAEA INDC(NDS)-0658 and 0650).", "lab_check": "For nuclei other than transition-metal guests' own, the method passed its check against 73 measured couplings of 45 centres: HSE06's median error in a coupling's size was 7%, with 65 within 30%. DD-PBE0's was 7%, r²SCAN's 10% and PBEsol's 19%. HSE06's median error in 16 measured quadrupole couplings' sizes was 8%, and 58 of 71 centres had the point group of their source's model. Signs weren't checked, and many of the measured values were read from abstracts or from others' tables. Another 8 measured centres have no finished calculation.", "known_error": "In tests in HSE06 on a few centres, the largest coupling of the atom with the most spin changed by up to 7% in a cell twice as large (5 centres, in SiC, AlN, Si₃N₄ and HfO₂), by up to 3% with a higher cutoff and finer grids (9 centres), and by under 1% when relaxed further (10). In the first two of those tests, weaker couplings changed by up to 11% and 6%. All of those were at the Γ point. For five more centres in smaller cells of InGaZnO₄, In₂O₃ and ZnO, three of them at a mean-value point, the higher cutoff and finer grids changed none by over 4%. In narrower gaps the spin reaches further, and the errors are larger: for Se⁺ in Si, in PBEsol, 512 sites on a mesh changed the nearest Si's coupling by about 20%, and a weaker one by over a factor of two. Each PAW file was tested on a few small radicals or free ions, against all-electron X2C in PySCF in the same functional, with the coupling's operator by our own code. Each isotope below has VASP's error in a for the worst test with s-like spin, and for the worst with pure p or d spin, whose a comes from polarisation alone, where there was such a test. Those errors are percentages of the all-electron HSE06 value, and a positive one lies on the side away from zero. With p or d spin, much of r²SCAN's and PBEsol's difference from HSE06 in a is this error in the core's treatment, so b and the atoms' spins compare the functionals more fairly. The field gradients weren't tested in that way. Quadrupole couplings of B, Zn, Ga, Ge and In may be somewhat off. Searching 61 defects again, with three times the random moves, found a lower state at 7 of their 183 stable charges (4%).", "definitions": "Couplings are for H = S·A·I, with the state's whole spin S, and include the sign of the isotope's magnetic moment. The isotropic part a is the contact term. The axial part b is half of the dipolar principal value of largest size, so an axial tensor has a + 2b along its axis and a − b across it. At g = 2, 28.0 MHz splits a line by 1 mT. Vzz is the electric field gradient's principal value of largest size, and η is |Vxx − Vyy|/|Vzz|. In the methods other than HSE06, b and Vzz are from the principal values whose axes lie nearest to HSE06's. An atom's spin is the net spin, in electrons, of all the space that is nearer to it than to any other atom, so a vacancy's is shared among its neighbours. The parts by angular momentum are those within its PAW sphere, which misses much of a diffuse orbital and can take in some of a neighbour's. Places are in Å from the defect's middle. They and the axes are in the Cartesian frame of the primitive cell below. A small v is a vacancy.", "structure_in_HSE06": {"in_words": "One C lies on a 3-fold site of B, with 3 N at 1.39 Å. One C lies on a 3-fold site of B, with 3 N at 1.39 Å. Those two atoms are 2.44 Å apart.", "atoms_as_element_x_y_z_spin": ["C -0.61 1.06 0.00 0.33", "C 0.61 -1.06 0.00 0.33", "N 0.57 0.33 0.00 -0.04", "N -0.58 -1.78 0.00 0.06", "N -1.82 0.39 0.00 0.06", "N 1.81 -1.75 0.00 0.03", "N -0.61 2.45 0.00 0.03"]}, "spin_on_all_atoms_by_element": {"HSE06": {"B": 0.18, "C": 0.65, "N": 0.17}, "DD-PBE0": {"B": 0.18, "C": 0.66, "N": 0.17}, "r²SCAN": {"B": 0.19, "C": 0.67, "N": 0.14}, "PBEsol": {"B": 0.21, "C": 0.55, "N": 0.23}}, "isotopes": {"¹³C": {"I": "1/2", "γ/2π_MHz/T": 10.708, "natural_abundance_percent": 1.07, "tests_on_radicals": {"with s-like spin": {"all_electron_a_in_HSE06_MHz": 288, "VASP's_error_percent": {"HSE06": 1, "r²SCAN": 9, "PBEsol": 5}}, "with pure p spin": {"all_electron_a_in_HSE06_MHz": 83.2, "VASP's_error_percent": {"HSE06": 5, "r²SCAN": 40, "PBEsol": 19}}, "VASP's_error_in_b_in_HSE06_percent": 3}}, "¹⁴N": {"I": "1", "γ/2π_MHz/T": 3.078, "Q_barn": 0.02044, "natural_abundance_percent": 99.632, "tests_on_radicals": {"with s-like spin": {"all_electron_a_in_HSE06_MHz": 127, "VASP's_error_percent": {"HSE06": 2, "r²SCAN": 13, "PBEsol": 5}}, "with pure p spin": {"all_electron_a_in_HSE06_MHz": 26.2, "VASP's_error_percent": {"HSE06": 6, "r²SCAN": 67, "PBEsol": 22}}, "VASP's_error_in_b_in_HSE06_percent": 3}}, "¹¹B": {"I": "3/2", "γ/2π_MHz/T": 13.663, "Q_barn": 0.04059, "natural_abundance_percent": 80.1, "tests_on_radicals": {"with s-like spin": {"all_electron_a_in_HSE06_MHz": 375, "VASP's_error_percent": {"HSE06": 1, "r²SCAN": 2, "PBEsol": 4}}, "with pure p spin": {"all_electron_a_in_HSE06_MHz": -22.0, "VASP's_error_percent": {"HSE06": 99, "r²SCAN": -81, "PBEsol": 5}}, "VASP's_error_in_b_in_HSE06_percent": 2}}}, "about_the_shells": "No symmetry was imposed on the runs. The approximate point group has those of the crystal's operations that keep the nearby atoms within 0.07 Å (0.2 Å in a flexible network, if its bonds match), and the main spins and their couplings within 15%, in HSE06 or on a mesh if one was run. Spins and tensors are averaged over it, since the supercell and its k-point often have less symmetry than the defect. Where they split like nuclei by more than that, the group found is too low. A shell is the nuclei of one element that lie about as far from the defect's middle and whose principal values match within about 5% of the largest, by symmetry or by chance. Its values are their mean, and its place, neighbours and axis are those of one of them. Only the defect's own atoms, those with the most spin and the most strongly coupled are given, and none that lies nearly as close to the defect's image in the next cell. The values are for one frozen structure, whose spin can be gathered on fewer atoms than ESR finds. A real centre that hops or tunnels between like distortions shows their average, and one on another of the host's sites may differ.", "approximate_point_group": "C2v", "shells": [{"nucleus": "¹³C", "count": 2, "role": "the defect's own and the one with the most spin in HSE06", "place_Å": "-0.61 1.06 0.00", "neighbours": "3 N at 1.39 Å", "spin_on_each_atom": {"HSE06": 0.325, "DD-PBE0": 0.328, "r²SCAN": 0.335, "PBEsol": 0.276}, "spin_in_its_sphere_in_HSE06": {"s": 0.014, "p": 0.208}, "isotropic_a_MHz": {"HSE06": 49.1, "DD-PBE0": 49.8, "r²SCAN": 79.3, "PBEsol": 26.4}, "core's_part_of_a_in_HSE06_MHz": -49.8, "axial_b_MHz": {"HSE06": 40.2, "DD-PBE0": 40.5, "r²SCAN": 43.3, "PBEsol": 34.6}, "principal_values_in_HSE06_MHz": [129, 9.26, 8.59], "axis_of_b_in_HSE06": "0.00 0.00 1.00"}, {"nucleus": "¹⁴N", "count": 1, "place_Å": "0.57 0.33 0.00", "from_the_nearest_atom_with_the_most_spin_Å": 1.39, "neighbours": "2 C at 1.39 Å and 1 B at 1.52 Å", "spin_on_each_atom": {"HSE06": -0.042, "DD-PBE0": -0.044, "r²SCAN": -0.041, "PBEsol": -0.007}, "spin_in_its_sphere_in_HSE06": {"s": -0.006, "p": -0.06}, "isotropic_a_MHz": {"HSE06": -13.1, "DD-PBE0": -13.3, "r²SCAN": -11.5, "PBEsol": -8.03}, "core's_part_of_a_in_HSE06_MHz": 4.7, "axial_b_MHz": {"HSE06": -3.25, "DD-PBE0": -3.39, "r²SCAN": -2.85, "PBEsol": -1.28}, "principal_values_in_HSE06_MHz": [-19.6, -10.1, -9.54], "axis_of_b_in_HSE06": "0.00 0.00 1.00", "quadrupole_coupling_eQVzz/h_MHz": {"HSE06": 2.38, "DD-PBE0": 2.39, "r²SCAN": 2.46, "PBEsol": 2.31}, "η_in_HSE06": 0.6}, {"nucleus": "¹⁴N", "count": 2, "place_Å": "-0.58 -1.78 0.00", "from_the_nearest_atom_with_the_most_spin_Å": 1.39, "neighbours": "1 C at 1.39 Å and 2 B at 1.46 to 1.47 Å", "spin_on_each_atom": {"HSE06": 0.056, "DD-PBE0": 0.056, "r²SCAN": 0.051, "PBEsol": 0.058}, "spin_in_its_sphere_in_HSE06": {"p": 0.03}, "isotropic_a_MHz": {"HSE06": -0.98, "DD-PBE0": -1.0, "r²SCAN": 0.96, "PBEsol": -1.58}, "core's_part_of_a_in_HSE06_MHz": -2.8, "axial_b_MHz": {"HSE06": 3.36, "DD-PBE0": 3.36, "r²SCAN": 3.19, "PBEsol": 3.23}, "principal_values_in_HSE06_MHz": [5.74, -4.48, -4.19], "axis_of_b_in_HSE06": "0.00 0.00 1.00", "quadrupole_coupling_eQVzz/h_MHz": {"HSE06": 2.52, "DD-PBE0": 2.53, "r²SCAN": 2.53, "PBEsol": 2.28}, "η_in_HSE06": 0.33}, {"nucleus": "¹⁴N", "count": 2, "place_Å": "1.81 -1.75 0.00", "from_the_nearest_atom_with_the_most_spin_Å": 1.39, "neighbours": "1 C at 1.39 Å and 2 B at 1.47 to 1.48 Å", "spin_on_each_atom": {"HSE06": 0.031, "DD-PBE0": 0.031, "r²SCAN": 0.025, "PBEsol": 0.034}, "spin_in_its_sphere_in_HSE06": {"s": -0.001, "p": 0.009}, "isotropic_a_MHz": {"HSE06": -3.41, "DD-PBE0": -3.44, "r²SCAN": -2.12, "PBEsol": -3.13}, "core's_part_of_a_in_HSE06_MHz": -1.04, "axial_b_MHz": {"HSE06": 1.81, "DD-PBE0": 1.83, "r²SCAN": 1.63, "PBEsol": 1.71}, "principal_values_in_HSE06_MHz": [-5.27, -5.18, 0.21], "axis_of_b_in_HSE06": "0.00 0.00 1.00", "quadrupole_coupling_eQVzz/h_MHz": {"HSE06": 2.67, "DD-PBE0": 2.68, "r²SCAN": 2.69, "PBEsol": 2.43}, "η_in_HSE06": 0.2}, {"nucleus": "¹¹B", "count": 1, "place_Å": "-1.85 -1.07 -0.01", "from_the_nearest_atom_with_the_most_spin_Å": 2.46, "neighbours": "3 N at 1.43 to 1.46 Å", "spin_on_each_atom": {"HSE06": 0.003, "DD-PBE0": 0.003, "r²SCAN": 0.003, "PBEsol": 0.004}, "spin_in_its_sphere_in_HSE06": {"s": -0.001, "p": -0.003}, "isotropic_a_MHz": {"HSE06": -3.49, "DD-PBE0": -3.5, "r²SCAN": -3.76, "PBEsol": -3.12}, "core's_part_of_a_in_HSE06_MHz": 0.52, "axial_b_MHz": {"HSE06": -0.71, "DD-PBE0": -0.71, "r²SCAN": -0.67, "PBEsol": -0.65}, "principal_values_in_HSE06_MHz": [-4.91, -2.91, -2.65], "axis_of_b_in_HSE06": "0.00 0.00 1.00", "quadrupole_coupling_eQVzz/h_MHz": {"HSE06": 3.59, "DD-PBE0": 3.61, "r²SCAN": 3.61, "PBEsol": 3.3}, "η_in_HSE06": 0.27}, {"nucleus": "¹¹B", "count": 2, "place_Å": "3.11 -1.07 0.00", "from_the_nearest_atom_with_the_most_spin_Å": 2.5, "neighbours": "3 N at 1.44 to 1.47 Å", "spin_on_each_atom": {"HSE06": 0.024, "DD-PBE0": 0.024, "r²SCAN": 0.024, "PBEsol": 0.026}, "spin_in_its_sphere_in_HSE06": {"s": 0.001, "p": 0.013}, "isotropic_a_MHz": {"HSE06": 1.5, "DD-PBE0": 1.56, "r²SCAN": 2.93, "PBEsol": 1.09}, "core's_part_of_a_in_HSE06_MHz": -2.46, "axial_b_MHz": {"HSE06": 1.36, "DD-PBE0": 1.35, "r²SCAN": 1.36, "PBEsol": 1.56}, "principal_values_in_HSE06_MHz": [4.23, 0.96, -0.69], "axis_of_b_in_HSE06": "0.00 0.00 1.00", "quadrupole_coupling_eQVzz/h_MHz": {"HSE06": 3.49, "DD-PBE0": 3.51, "r²SCAN": 3.52, "PBEsol": 3.2}, "η_in_HSE06": 0.24}, {"nucleus": "¹¹B", "count": 2, "place_Å": "-0.61 -3.25 0.00", "from_the_nearest_atom_with_the_most_spin_Å": 2.51, "neighbours": "3 N at 1.43 to 1.47 Å", "spin_on_each_atom": {"HSE06": 0.019, "DD-PBE0": 0.019, "r²SCAN": 0.02, "PBEsol": 0.022}, "spin_in_its_sphere_in_HSE06": {"p": 0.009}, "isotropic_a_MHz": {"HSE06": -0.78, "DD-PBE0": -0.75, "r²SCAN": 0.03, "PBEsol": -0.59}, "core's_part_of_a_in_HSE06_MHz": -1.55, "axial_b_MHz": {"HSE06": -0.92, "DD-PBE0": -0.91, "r²SCAN": -0.95, "PBEsol": -1.02}, "principal_values_in_HSE06_MHz": [-2.62, 0.82, -0.54], "axis_of_b_in_HSE06": "0.99 -0.17 0.00", "quadrupole_coupling_eQVzz/h_MHz": {"HSE06": 3.5, "DD-PBE0": 3.53, "r²SCAN": 3.53, "PBEsol": 3.21}, "η_in_HSE06": 0.28}, {"nucleus": "¹¹B", "count": 1, "place_Å": "1.88 1.09 0.00", "from_the_nearest_atom_with_the_most_spin_Å": 2.49, "neighbours": "3 N at 1.42 to 1.52 Å", "spin_on_each_atom": {"HSE06": 0.002, "DD-PBE0": 0.002, "r²SCAN": 0.004, "PBEsol": 0.002}, "spin_in_its_sphere_in_HSE06": {"p": 0.002}, "isotropic_a_MHz": {"HSE06": 1.9, "DD-PBE0": 1.99, "r²SCAN": 2.42, "PBEsol": 0.24}, "core's_part_of_a_in_HSE06_MHz": -0.29, "axial_b_MHz": {"HSE06": -0.31, "DD-PBE0": -0.31, "r²SCAN": -0.25, "PBEsol": -0.36}, "principal_values_in_HSE06_MHz": [2.44, 1.99, 1.28], "axis_of_b_in_HSE06": "0.00 0.00 1.00", "quadrupole_coupling_eQVzz/h_MHz": {"HSE06": 3.46, "DD-PBE0": 3.48, "r²SCAN": 3.49, "PBEsol": 3.18}, "η_in_HSE06": 0.56}], "agreement_between_methods": {"about": "Each is against HSE06. The overlap is 1 − Σ|s − s′|/Σ(|s| + |s′|) over all atoms, and is 1 where their spins are the same. The counts and the mean are over the shells above that have a principal value of 5 MHz or more in HSE06, and the mean is of the changes' sizes, in the principal value whose axis lies nearest to that of HSE06's largest. DD-PBE0 has nearly HSE06's share of exact exchange in this host, so their agreement is little test.", "DD-PBE0": {"overlap_of_the_atoms'_spins": 1.0, "shells_with_the_same_sign_of_a": "4 of 4", "same_strongest_shell": true, "mean_change_in_the_largest_principal_value_percent": 1}, "r²SCAN": {"overlap_of_the_atoms'_spins": 0.97, "shells_with_the_same_sign_of_a": "3 of 4", "same_strongest_shell": true, "mean_change_in_the_largest_principal_value_percent": 24}, "PBEsol": {"overlap_of_the_atoms'_spins": 0.91, "shells_with_the_same_sign_of_a": "4 of 4", "same_strongest_shell": true, "mean_change_in_the_largest_principal_value_percent": 24}}, "host_crystal": {"space_group": "P6_3/mmc", "primitive_cell_Å": ["2.5040 0.0000 0.0000", "-1.2520 2.1685 0.0000", "0.0000 0.0000 6.6610"], "supercell_matrix": [[-2, 3, -1], [-2, 3, 1], [5, 3, -1]], "nearest_image_Å": 12.8}, "run_times": ["a rough start in PBEsol or PBEsol+U, an HSE06 relaxation, and the couplings in HSE06 and then in the three other methods, in VASP (168 atoms): 1,519 s on 16 vCPUs (AMD EPYC)."]}